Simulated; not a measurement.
{"formula": "Pd4SnSi", "space_group": "Pnma", "property": "plasma frequency and Fermi velocity", "method": {"name": "r²SCAN", "program": "The DFT code and BoltzTraP2 26.3.1", "known_error": "In our tests on 28 metals, its plasma frequencies missed the measured ones by 13% in the median and were mostly too high, most of all in the magnets Fe and FeSn, at 1.7 and 2.6 times the measured."}, "notes": ["BoltzTraP2 interpolated the bands from 1710 irreducible k-points. The sums over the Fermi surface are at 300 K, without spin–orbit coupling. The plasma frequency is Drude's, unscreened. All electrons are taken to have one mean free path λ, which isn't calculated. Correlations that make electrons heavier are left out."], "structure": {"cell": {"a": 6.789, "b": 3.483, "c": 15.909}, "sites": [["Pd", "4c", 0.0032, 0.25, 0.065], ["Pd", "4c", 0.0619, 0.25, 0.7951], ["Pd", "4c", 0.1248, 0.25, 0.3517], ["Pd", "4c", 0.1332, 0.25, 0.5447], ["Sn", "4c", 0.2521, 0.25, 0.1895], ["Si", "4c", 0.2502, 0.25, 0.9439]], "relaxed_in": "r²SCAN", "starting_structure": "a calculated one from the Alexandria database"}, "values": {"plasma_frequency_eV": 3.83, "rms_fermi_velocity_1e5_m_per_s": 6.69, "resistivity_times_mean_free_path_1e-16_ohm_m2": 23.6, "lowest_plasma_frequency_eV": 3.62, "highest_plasma_frequency_eV": 4.07, "resistivity_times_mean_free_path_along_best_axis_1e-16_ohm_m2": 20.1, "resistivity_times_mean_free_path_along_worst_axis_1e-16_ohm_m2": 26.5}, "ground_state": {"method": "r²SCAN", "program": "dft", "energy_above_hull_meV_per_atom": 9, "magnetic_order": "none"}, "notes_on_the_results": {"notes": ["The plasma frequency is 4.07 eV along b, 3.81 along c and 3.62 along a, with a root mean square of 3.83. On their own k-mesh, these sums have 0.20 states per eV and atom at the Fermi level.", "The resistivity times λ is 20.1 × 10⁻¹⁶ Ω m² along b, 25.1 along c and 26.5 along a, with a harmonic mean of 23.6."]}, "run_times": {"this_property": ["r²SCAN single point with band energies, 13 runs (24 atoms, 120 k-points): from 45 s (bands at 51 k-points) to 2.9 min (bands at 343 k-points) on 16 vCPUs (Intel Xeon), summing to 25 min.", "BoltzTraP2, band interpolation and Boltzmann transport, 5 runs (24 atoms): from 4 s (9 bands, 51 irreducible k-points) to 19 s (10 bands, 1,710 irreducible k-points) on 4 vCPUs (AMD EPYC), summing to 45 s.", "Together these used 6.7 vCPU-hours."]}}